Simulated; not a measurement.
{"formula": "MgHf(SO4)3", "space_group": "R3c", "property": "phonon spectrum", "method": {"name": "harmonic phonons by finite displacements in r²SCAN", "program": "Our DFT code for the forces and phonopy 4.13 for the interpolation, with our own scripts for the force constants and sums", "known_error": "In our tests of r²SCAN, 11 of 136 crystals with a measured structure had an imaginary mode, and in 7 crystals whose lowest mode was at 20i to 73i cm⁻¹, VASP's lay within 9 cm⁻¹ of it."}, "notes": ["The force constants are from frozen waves at 4 distinct wavevectors, on a superlattice that is at least 17 Å across.", "The LO–TO splitting is from Born charges and ε∞ found by perturbation theory in our DFT code with r²SCAN.", "The zone's boundary is listed only where a wave doubles the cell.", "The dispersion's lines are in the reciprocal axes of the conventional cell, and run from Γ up to the wave that doubles the primitive cell. A point with * is interpolated, which is least sure for the lowest branches, and can make a real mode imaginary. At ζ = 0 the longitudinal modes have their shift for that direction. Only the lowest and the highest modes are listed, and … stands for the rest.", "A negative frequency is an imaginary one.", "Wavevectors q are in the reciprocal axes of the conventional cell.", "The values leave out spin–orbit coupling.", "The remaining notes are on the crystal's structure and ground state.", "The gap in r²SCAN is typically 20 to 30% too narrow, by our tests."], "caution": "Some of these results are doubtful; see the notes after them.", "values": {"has_imaginary_modes": true, "most_imaginary_frequency_cm-1": -34, "most_imaginary_at": "Γ", "highest_frequency_cm-1": 1381, "optical_frequencies_at_gamma_cm-1": [-34, 18, 18, 78, 78, 97, 99, 99, 111, 111, 113, 116, 118, 118, 124, 136, 142, 146, 146, 158, 158, 171, 171, 172, 190, 190, 196, 197, 197, 197, 206, 206, 234, 276, 276, 278, 288, 288, 307, 315, 315, 330, 335, 341, 341, 418, 418, 436, 436, 441, 441, 443, 445, 450, 451, 455, 455, 577, 577, 589, 592, 596, 596, 614, 614, 624, 624, 624, 627, 656, 656, 656, 670, 670, 674, 970, 970, 972, 972, 973, 1031, 1031, 1047, 1055, 1055, 1100, 1182, 1182, 1197, 1197, 1201, 1207, 1268, 1271, 1271, 1301, 1301, 1304, 1381], "frequencies_at_zone_boundary_cm-1": {"q = (1/2, 0, 1/2)": [-13, -13, 41, 41, 59, 59, 81, 81, 85, 85, 93, 93, 109, 109, 126, 126, 137, 137, 144, 144, 155, 155, 163, 163, 172, 172, 173, 173, 186, 186, 193, 193, 200, 200, 203, 203, 277, 277, 285, 285, 311, 311, 327, 327, 332, 332, 354, 354, 422, 422, 434, 434, 440, 440, 445, 445, 450, 450, 455, 455, 582, 582, 589, 589, 596, 596, 617, 617, 622, 622, 627, 627, 660, 660, 663, 663, 671, 671, 969, 969, 972, 972, 1031, 1031, 1044, 1044, 1061, 1061, 1134, 1134, 1187, 1187, 1205, 1205, 1250, 1250, 1287, 1287, 1289, 1289, 1365, 1365], "q = (0, 0, 3/2)": [26, 26, 59, 59, 59, 59, 86, 86, 86, 86, 92, 92, 109, 109, 109, 109, 126, 126, 155, 155, 155, 155, 164, 164, 177, 177, 184, 184, 184, 184, 190, 190, 190, 190, 206, 206, 283, 283, 283, 283, 298, 298, 327, 327, 327, 327, 370, 370, 427, 427, 427, 427, 445, 445, 447, 447, 447, 447, 449, 449, 587, 587, 587, 587, 592, 592, 620, 620, 620, 620, 625, 625, 664, 664, 664, 664, 670, 670, 970, 970, 970, 970, 1044, 1044, 1044, 1044, 1053, 1053, 1139, 1139, 1188, 1188, 1188, 1188, 1261, 1261, 1287, 1287, 1287, 1287, 1364, 1364], "q = (0, 1/2, 1)": [34, 50, 50, 55, 56, 60, 68, 76, 82, 82, 83, 91, 101, 102, 105, 117, 123, 126, 136, 138, 141, 151, 154, 164, 166, 180, 181, 185, 191, 193, 193, 199, 203, 209, 228, 231, 278, 279, 282, 283, 296, 312, 316, 321, 338, 338, 343, 346, 422, 425, 426, 431, 441, 442, 445, 448, 449, 451, 453, 455, 578, 587, 589, 592, 592, 595, 615, 620, 622, 622, 626, 627, 660, 660, 665, 667, 670, 670, 969, 970, 972, 972, 1037, 1037, 1042, 1045, 1054, 1054, 1118, 1142, 1188, 1194, 1195, 1199, 1245, 1261, 1273, 1298, 1300, 1300, 1350, 1368]}, "dispersion_cm-1": {"(ζ, 0, 0)": {"ζ = 0": [-34, 0, 0, 0, 18, 18, 78, 79, 97, 99, 99, 111, 111, 113, 116, 118, 123, 124, "…", 1271, 1301, 1304, 1344, 1381], "ζ = 3/4*": [5, 27, 46, 47, 56, 62, 70, 75, 89, 90, 95, 101, 101, 111, 113, "…", 1287, 1288, 1300, 1356, 1370], "ζ = 3/2": [34, 50, 50, 55, 56, 60, 68, 76, 81, 82, 83, 91, 101, 102, 105, "…", 1298, 1300, 1300, 1350, 1368]}, "(ζ, ζ, 0)": {"ζ = 0": [-34, 0, 0, 0, 18, 18, 78, 79, 97, 99, 99, 111, 111, 113, 116, 118, 123, 124, "…", 1271, 1301, 1304, 1344, 1381], "ζ = 1/3*": [16, 21, 43, 48, 51, 57, 68, 74, 83, 89, 93, 97, 106, 111, 117, "…", 1287, 1294, 1299, 1362, 1363], "ζ = 1/2": [34, 50, 50, 55, 56, 60, 68, 76, 81, 82, 83, 91, 101, 102, 105, "…", 1298, 1300, 1300, 1350, 1368]}, "(0, 0, ζ)": {"ζ = 0": [-34, 0, 0, 0, 18, 18, 78, 78, 98, 99, 99, 111, 111, 113, 116, 118, 118, 132, 136, 142, 146, 146, 158, 158, "…", 1271, 1271, 1287, 1301, 1301, 1339, 1381], "ζ = 3/4*": [-21, 19, 29, 29, 52, 52, 74, 74, 92, 98, 98, 104, 107, 107, 120, 123, 123, 134, 137, 146, 146, 156, 156, "…", 1276, 1276, 1279, 1297, 1297, 1348, 1377], "ζ = 3/2": [26, 26, 59, 59, 59, 59, 86, 86, 86, 86, 92, 92, 109, 109, 109, 109, 126, 126, 155, 155, 155, 155, 164, 164, 177, 177, 184, 184, 184, 184, 190, 190, 190, 190, 206, 206, 283, 283, 283, 283, 298, 298, 327, 327, 327, 327, "…", 1139, 1139, 1188, 1188, 1188, 1188, 1261, 1261, 1287, 1287, 1287, 1287, 1364, 1364]}}, "density_of_states": {"bin_width_cm-1": 100, "percent_of_modes": [11, 20, 8, 7, 12, 6, 12, 0, 0, 4, 6, 5, 7, 2], "percent_imaginary": 0.1}, "mean_frequency_cm-1": null, "zero_point_energy_meV_per_atom": null, "vibrational_entropy_J_per_K_mol_atoms": null, "isochoric_heat_capacity_J_per_K_mol_atoms": null}, "structure": {"cell": {"a": 8.717, "c": 22.46}, "sites": [["Mg", "6a", 0, 0, -0.0011], ["Hf", "6a", 0, 0, 0.2108], ["S", "18b", 0.0083, 0.2911, 0.1027], ["O", "18b", 0.0287, 0.206, 0.7625], ["O", "18b", 0.031, 0.2067, 0.0508], ["O", "18b", 0.1567, 0.4627, 0.8233], ["O", "18b", 0.1581, 0.4649, 0.1128]], "relaxed_in": "r²SCAN", "starting_structure": "a calculated one from the Materials Project"}, "ground_state": {"method": "r²SCAN", "program": "our DFT code", "energy_above_hull_meV_per_atom": 0, "magnetic_order": "none"}, "notes_on_the_results": {"notes": ["There are imaginary modes at 2 of the 4 wavevectors that were calculated. The lowest calculated mode is 34i cm⁻¹ at Γ. It has 99% of its kinetic energy on O, and moves the atoms mostly perpendicular to c. O moves furthest. So the crystal would distort at 0 K, unless zero-point motion prevents it. Heat can make such a structure stable, which harmonic phonons can't show.", "The optical frequencies at Γ are without the shift of the longitudinal modes, which takes none above the highest.", "The sums over the modes don't count as values, since they need every mode to be real. With every imaginary mode, which is 0.1% of all, taken as a real one of the same size, the sums over the zone give a mean frequency of 515 cm⁻¹, a zero-point energy of 95.8 meV per atom, and at 298 K an entropy of 18.6 and a heat capacity of 15.9 J/(K·mol of atoms). The lowest gap in the spectrum runs from 234 to 275 cm⁻¹."]}, "run_times": {"this_property": ["Our DFT code, r²SCAN single point (34 atoms, 32 k-points): 36 s on 4 vCPUs (AMD EPYC).", "Our DFT code, r²SCAN single point, 153 runs: from 8 s (34 atoms, 32 k-points) to 80 s (68 atoms, 16 k-points) on 16 vCPUs (AMD EPYC), summing to 61 min.", "Our DFT code, r²SCAN DFPT permittivity and Born charges with their ground state (34 atoms, 25 k-points, further k-points of its own for the field's response): 17 s on 16 vCPUs (AMD EPYC).", "phonopy, phonon spectrum and thermal properties from given force constants (34 atoms): 12 s on 4 vCPUs (AMD EPYC).", "phonopy, phonon density of states from given force constants (34 atoms): 6 s on 4 vCPUs (AMD EPYC).", "phonopy, phonon dispersion from given force constants (34 atoms): 2 s on 4 vCPUs (AMD EPYC).", "Together these used 16 vCPU-hours."]}}